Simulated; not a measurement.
{"formula": "Sr2YCu4O8", "space_group": "Cmmm", "property": "altermagnetism and spin splitting", "method": {"name": "r²SCAN", "program": "dft", "known_error": "Its classing of a given order agreed with a second analysis for all 137 antiferromagnets in our tests, so it is as sure as the calculated order and structure."}, "notes": ["These values belong to the calculated collinear order, which may well not be the real one, and another order would have others.", "In the calculated order, spins are parallel out to 3.34 Å, and opposed in all of the Cu2–Cu2 pairs at 3.74 Å and in all at 3.84 Å. An element's sites are numbered as they come in the structure. The real crystal's pattern can be another.", "The remaining notes are on the crystal's structure and ground state.", "Without a U, r²SCAN can turn an insulating oxide or halide with moments into a metal.", "r²SCAN can give a metal moments that are too large, or that the real one lacks, and can choose the wrong order."], "values": {"is_altermagnet": false, "largest_spin_moment_within_a_sphere_μB": 0.47}, "structure": {"cell": {"a": 3.838, "b": 26.408, "c": 3.743}, "sites": [["Sr", "4i", 0, 0.1351, 0], ["Y", "2a", 0, 0, 0], ["Cu", "4j", 0, 0.2871, 0.5], ["Cu", "4j", 0, 0.4368, 0.5], ["O", "4i", 0, 0.4459, 0], ["O", "4j", 0, 0.0553, 0.5], ["O", "4j", 0, 0.2158, 0.5], ["O", "4j", 0, 0.3558, 0.5]], "relaxed_in": "r²SCAN", "starting_structure": "a calculated one, made by putting other elements into a structure from the Materials Project or the Crystallography Open Database and relaxing it with the learned potential PET-OMat"}, "ground_state": {"method": "r²SCAN", "program": "dft", "energy_above_hull_meV_per_atom": 19, "magnetic_order": "antiferromagnetic"}, "notes_on_the_results": {"notes": ["It isn't an altermagnet, since a translation takes one spin's atoms to the other's, which makes the two spins' bands the same at every k-point. None of the orders that were searched is one."]}}